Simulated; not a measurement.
{"formula": "Rh2ZrAl", "space_group": "P4/mmm", "property": "optical response and colour of a metal", "method": {"name": "r²SCAN", "program": "dft", "known_error": "In our tests on 21 metals, its reflectance near 633 nm missed the measured one by 4 percentage points in the median, but by 19 to 28 in copper, TiN and AuAl₂, and in an earlier test by 38 in VN."}, "notes": ["The spectrum is that of independent particles, without local fields or spin–orbit coupling. The free electrons' damping isn't calculated, but taken as 0.1 eV. The transitions between bands are smeared by 0.1 eV, and their lifetimes, which would smooth peaks and dips, are left out.", "A reflectance is a flat surface's at normal incidence, and the colour is that of its mirror reflection in daylight. They and ε are means over polarisations. The film is free-standing and has that mean ε, and the sunlight is AM1.5G. The sphere is far smaller than the wavelength, and a value for a range is a mean over photon energy.", "The lowest plasmon is taken as the first energy at which ε₁ rises through zero with an ε₂ under 2, or under 5 if that zero is sharp. The strongest peak of energy loss can lie far higher. Over 8 eV ε₁ often grazes zero, so the plasmon can be many eV wide, and another zero could have counted. Its energy hasn't been tested against measurement."], "caution": "The crystal's structure or ground state is in some doubt; see the notes after the results.", "structure": {"cell": {"a": 3.016, "c": 6.76}, "sites": [["Rh", "2g", 0, 0, 0.279], ["Zr", "1c", 0.5, 0.5, 0], ["Al", "1d", 0.5, 0.5, 0.5]], "relaxed_in": "r²SCAN", "starting_structure": "a calculated one from the Open Quantum Materials Database"}, "values": {"unscreened_plasma_energy_of_free_electrons_eV": 5.54, "least_unscreened_plasma_energy_over_polarisations_eV": 4.95, "polarisation_of_plasmon_and_onset": "along c", "lowest_plasmon_eV": 15.13, "interband_onset_eV": null, "reflectance_percent": {"450 nm": 49, "550 nm": 52, "633 nm": 50, "650 nm": 50}, "permittivity_at_633_nm": {"ε1": 3.3, "ε2": 19}, "interband_ε2": {"0.5 eV": 29, "0.75 eV": 25, "1 eV": 27, "1.25 eV": 22, "1.5 eV": 18, "2 eV": 19, "3 eV": 13, "5 eV": 11}, "colour_CIELAB": {"L*": 77, "a*": -3, "b*": 3, "C*": 4}, "sunlight_absorbed_by_an_opaque_piece_percent": 42, "daylight_through_a_10_nm_film_percent": 23, "width_of_hyperbolic_range_eV": 0.0, "absorption_of_a_small_sphere_in_water_um2_per_um3": {"400 to 700 nm": 15, "700 to 1350 nm": 6.4}, "mean_interband_ε2_from_800_to_2500_nm": 24}, "ground_state": {"method": "r²SCAN", "program": "dft", "energy_above_hull_meV_per_atom": 87, "magnetic_order": "none"}, "notes_on_the_results": {"notes": ["The free electrons' plasma energy is 5.54 eV (5.0 across c and 6.6 along c). The plasmon is given for light polarised along c, where the crystal conducts best. That polarisation's ε₁ first rises through zero at 1.75 eV, but with an ε₂ of 14 that is too damped to count as a plasmon. The lowest zero that is sharp, or has little loss, is the plasmon at 15.13 eV.", "For light polarised along c, the ε₂ of the transitions between bands is already over 1 at 0.3 eV, the lowest energy that is looked at, so no onset is given. A clear window, in which it stays under 1 just above the plasmon, is looked for only where the plasmon lies under 5 eV.", "The absorption of a small sphere of it in water has no strong, clear peak between 0.5 and 5 eV, but rises to 48 μm² per μm³ by 5 eV. The sphere's plasmon needs ε₁ near −3.5 and a small ε₂.", "From 2.59 eV to 3.22 eV, ε₁ is negative for one polarisation and positive for another, and that is the widest of several such stretches. But to count as hyperbolic it has to be larger in size than ε₂ in both, and no such range is 0.05 eV wide. Within that stretch it comes nearest at 2.73 eV, where ε is −2.1 + 16i across c and 1.5 + 11i along c.", "The remaining notes are on the crystal's structure and ground state.", "The crystal lies 87 meV per atom above another structure of this formula, one from OQMD in space group I4/mmm."]}, "run_times": {"this_property": ["r²SCAN single point with independent-particle optics (4 atoms, 968 k-points, 484-point k-mesh for the optics, 61 bands, k·p interpolation between the k-points): 47 s on 4 vCPUs (Intel Xeon)."]}}